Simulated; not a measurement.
{"formula": "Rb3Li2ZnF9", "space_group": "P-3m1", "property": "electric field gradients and quadrupole couplings", "method": {"name": "r²SCAN", "program": "dft", "known_error": "In our tests on 74 crystals, none a known magnet or with a U, 83 quadrupole couplings lay typically 10% from the measured ones, but small ones can be far off, and in four salts with nearly degenerate d orbitals Fe's Mössbauer splittings were mostly 1.6 to 3 times too large."}, "notes": ["The gradients are for atoms at rest. Vzz is the tensor's principal value of largest size. A coupling is the size of eQVzz/h, for the isotope's tabulated quadrupole moment Q (Stone, IAEA, INDC(NDS)-0833, 2021). A site's number counts its element's sites in the structure's order.", "The gradients are those of the magnetic state, whose order, uneven filling of the orbitals or slight distortion can give a site a gradient or an asymmetry that the structure's symmetry forbids. Where it makes a site's atoms differ, the largest is given. An NQR line leaves out the hyperfine field of that order, which would split it.", "The remaining notes are on the crystal's structure and ground state.", "Without a U, r²SCAN can turn an insulating oxide or halide with moments into a metal.", "r²SCAN can give a metal moments that are too large, or that the real one lacks, and can choose the wrong order."], "caution": "Some of these results are doubtful; see the notes after them.", "structure": {"cell": {"a": 5.844, "c": 7.181}, "sites": [["Rb", "1a", 0, 0, 0], ["Rb", "2d", "1/3", "2/3", 0.327], ["Li", "2d", "1/3", "2/3", 0.8854], ["Zn", "1b", 0, 0, 0.5], ["F", "3e", 0.5, 0, 0], ["F", "6i", 0.1539, 0.8461, 0.6529]], "relaxed_in": "r²SCAN", "starting_structure": "a calculated one from the Alexandria database"}, "values": {"sites": {"Rb1": {"Vzz_1e21_V_per_m2": 1.31, "asymmetry": 0.0, "isotope": "87Rb", "quadrupole_coupling_size_MHz": 4.23, "highest_NQR_line_MHz": 2.12}, "Rb2": {"Vzz_1e21_V_per_m2": -0.13, "asymmetry": 0.0, "isotope": "87Rb", "quadrupole_coupling_size_MHz": 0.407, "highest_NQR_line_MHz": 0.203}, "Li": {"Vzz_1e21_V_per_m2": 0.15, "asymmetry": 0.0, "isotope": "7Li", "quadrupole_coupling_size_MHz": 0.143, "highest_NQR_line_MHz": 0.071}, "Zn": {"Vzz_1e21_V_per_m2": -0.25, "asymmetry": 0.0, "Vzz_axis": "along c", "isotope": "67Zn", "quadrupole_coupling_size_MHz": 0.725, "highest_NQR_line_MHz": 0.218}, "F1": {"Vzz_1e21_V_per_m2": 1.42, "asymmetry": 0.62}, "F2": {"Vzz_1e21_V_per_m2": 18.5, "asymmetry": 0.01}}}, "ground_state": {"method": "r²SCAN", "program": "dft", "energy_above_hull_meV_per_atom": 36, "magnetic_order": "ferromagnetic"}, "notes_on_the_results": {"notes": ["At Rb1, Rb2, Li, F1 and F2, a coarser mesh of k-points may change the gradient by up to a quarter, or by 0.04 × 10²¹ V/m² where it is small.", "The remaining notes are on the crystal's structure and ground state.", "The Zn ions lie on a symmetry axis and, by a rough count from the net moment, may have their d level partly filled. Uniform strains that split it led to no clearly lower state, but no run started from a Jahn–Teller distortion that alternates from ion to ion. So r²SCAN could have missed a gap that needs such a distortion, or an order of the orbitals or charges.", "The ground state's Fermi level lies about 0.3 eV below a gap of about 7.4 eV, with 2 holes between them for every 15 atoms."]}, "run_times": {"this_property": ["r²SCAN single point with electric field gradients, 2 runs (15 atoms, spin-polarised): 26 s (525 k-points) and 47 s (972 k-points) on 16 vCPUs (Intel Xeon)."]}}